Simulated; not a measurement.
{"material": "amorphous Si₇₆Ga₂₄ oxide", "nominal_atomic_percent": {"Ga": 8.33, "O": 65.28, "Si": 26.39}, "how_its_cells_were_made": "The learned potential PET-MAD-S 1.6 cooled 6 melts of about 98 atoms (starting temperature 4100 to 4500 K) at 90 to 98 K/ps, with its pressure corrected to DFT's, to 45% of their starting temperature, and then to 300 K in a few ps. VASP, in r²SCAN+rVV10 without spin, then relaxed each glass's atoms and volume at 0 K. Springs kept the hot anions from pairing. So fast a quench leaves more disorder than a real glass has, and the composition may really crystallise or unmix.", "cell": "Number 6 of 6. One cell's values scatter about the glass's.", "atoms_in_the_cell": {"Ga": 8, "O": 64, "Si": 26}, "structure": {"method": "A learned potential's quench, last relaxed in r²SCAN+rVV10 by our DFT code.", "cubic_cell_side_angstrom": 11.124, "positions_angstrom": {"Ga": [[1.5, 7.52, 5.59], [3.7, 5.87, 3.8], [1.0, 3.38, 8.43], [0.72, 10.73, 6.02], [8.88, 3.35, 3.84], [4.04, 3.52, 8.6], [6.51, 4.77, 3.31], [1.72, 1.4, 3.31]], "O": [[9.26, 5.89, 7.29], [10.11, 10.41, 5.86], [5.17, 9.64, 4.86], [2.74, 6.98, 6.75], [0.25, 2.54, 7.06], [8.87, 7.41, 5.23], [5.21, 9.85, 11.07], [7.07, 2.91, 3.58], [1.11, 4.52, 2.25], [9.56, 2.39, 5.14], [2.72, 11.04, 3.3], [4.94, 6.93, 4.56], [6.17, 8.0, 9.44], [8.52, 7.4, 2.68], [1.52, 9.3, 4.93], [3.61, 0.56, 7.01], [4.9, 6.28, 11.03], [0.42, 8.39, 10.95], [10.69, 4.27, 9.03], [0.91, 1.23, 5.0], [1.9, 6.07, 4.34], [8.01, 4.64, 9.09], [0.93, 9.31, 2.31], [9.36, 3.44, 2.13], [0.24, 1.48, 2.3], [2.48, 4.54, 8.07], [2.75, 4.64, 11.12], [7.0, 0.09, 3.59], [8.99, 8.64, 7.5], [5.09, 1.68, 2.64], [7.34, 8.29, 0.56], [0.03, 7.49, 6.54], [7.6, 1.41, 1.53], [4.74, 3.87, 1.37], [6.01, 8.48, 2.72], [7.62, 3.62, 0.23], [2.45, 2.16, 8.8], [1.27, 10.95, 7.73], [4.78, 4.25, 3.87], [4.91, 2.82, 7.19], [5.47, 3.74, 9.71], [0.54, 3.84, 4.71], [10.55, 6.02, 3.69], [0.42, 5.7, 0.19], [3.36, 8.51, 3.32], [0.52, 11.11, 0.21], [5.8, 0.95, 5.61], [8.16, 5.12, 4.14], [1.47, 6.73, 9.13], [3.63, 8.31, 9.72], [2.79, 2.82, 3.1], [9.73, 1.78, 0.15], [9.92, 6.67, 9.62], [7.54, 2.0, 9.4], [3.45, 6.07, 2.05], [8.6, 0.17, 7.86], [4.23, 6.15, 8.58], [7.46, 10.4, 9.97], [0.92, 2.87, 0.16], [6.48, 6.0, 2.01], [2.66, 9.67, 0.56], [5.93, 0.44, 8.16], [7.52, 10.01, 5.87], [3.28, 10.94, 9.52]], "Si": [[6.6, 9.16, 10.54], [6.38, 10.7, 5.0], [2.14, 9.57, 3.38], [4.9, 8.4, 3.88], [0.28, 6.91, 10.24], [8.6, 2.58, 0.98], [7.06, 7.51, 1.95], [1.05, 9.62, 0.69], [1.26, 4.4, 0.65], [3.71, 9.73, 10.48], [0.1, 1.5, 0.71], [6.68, 1.46, 2.83], [7.08, 3.52, 9.82], [9.47, 5.3, 8.79], [7.39, 0.49, 8.88], [4.3, 3.07, 2.73], [0.73, 5.07, 3.69], [8.85, 10.11, 6.78], [2.59, 0.57, 8.27], [9.57, 7.36, 6.7], [9.04, 6.53, 3.91], [4.04, 5.25, 0.81], [11.12, 2.52, 5.52], [5.09, 1.24, 7.01], [4.8, 7.17, 9.69], [2.64, 6.21, 8.13]]}}, "density": {"method": "The volume that VASP's r²SCAN+rVV10 gave after the learned potential's quench.", "known_error": "It was 4% from the measured density (root mean square) in 45 oxide glasses and dense films.", "g_per_cm3": 2.79}, "thermal_conductivity": {"method": "Calculated by the harmonic theory of Allen and Feldman, in r²SCAN+rVV10 without spin, by our plane-wave PAW DFT code. That relaxed the cell's atoms again at its volume, to 0.003 eV/Å, and found its force constants by perturbation theory, at 500 eV and Γ. They were interpolated to 4×4×4 wavevectors, with the long-ranged forces of the Born charges. A mode's diffusivity sums its couplings to the others by the heat flux, and we gave that sum's delta function a Gaussian's standard deviation of 1.5 meV, which is four spacings of the lower half of the modes. The modes have Bose–Einstein statistics, and the structure is frozen at every temperature. Anharmonicity, the long free paths of sound waves, any electrons' heat and a film's interfaces are left out.", "known_error": "It usually reads low, and it failed its check on films. For about 55 bulk oxide glasses at room temperature, it gave a median 0.8 of the measured value, and 0.65 to 1.1 for eight in ten. About a quarter of those were measured as diffusivities, which we multiplied by our own heat capacities. For 19 oxide and nitride films the median was 0.8 too, but that range was 0.5 to 1.6, and it predicted the changes between one laboratory's films no better than assuming none. In–Zn and In–Ga–Zn oxides read 0.45 to 0.75, and no oxide of Hf or Zr could be checked. Other temperatures are nearly unchecked, and the cold values can be much lower still, as Si₃N₄'s was at 100 K.", "at_300_k_w_per_m_k": 0.788, "along_x_y_and_z_at_300_k_w_per_m_k": [0.842, 0.862, 0.662], "by_temperature_w_per_m_k": {"100 K": 0.424, "150 K": 0.567, "200 K": 0.665, "250 K": 0.735, "300 K": 0.788, "400 K": 0.863, "500 K": 0.911, "600 K": 0.942}}, "dielectric_response": {"method": "Perturbation theory in r²SCAN+rVV10 by our DFT code, on a shifted 2×2×2 mesh, with the ions' part from the harmonic modes at Γ. One soft mode can dominate that part in a cell.", "known_error": "These weren't themselves checked against measurements. In 356 oxide cells both constants were a median 2% above those of a method in VASP, whose static constant erred by about 25% against measured oxides. That one was 1.6 to 1.8 times too high for five of nine films with much La or Zr, and only 0.4 to 0.6 of the four highest measured constants, those of Nb₂O₅, SrTa₂O₆, LaLuO₃ and a bismuth borate.", "electronic_dielectric_constant": 2.38, "static_dielectric_constant": 5.24, "mean_born_charges_e": {"Ga": 2.74, "O": -1.65, "Si": 3.22}}, "run_times": ["r²SCAN+rVV10 relaxation, perturbation theory with a field and Allen–Feldman sums in our DFT code (98 atoms): 371 s on 16 vCPUs (AMD EPYC)."]}